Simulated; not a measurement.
{"formula": "VCr2C", "space_group": "Cmcm", "property": "Raman spectrum", "method": {"name": "harmonic modes at Γ, from force constants by perturbation theory in r²SCAN", "program": "The DFT code, with our own scripts for the modes and their symmetries", "known_error": "In our tests on 8 metals, half of 23 measured Raman lines were met within 2.1%, but three were 13 to 15% off."}, "notes": ["Only a few kinds of bond are examined in naming a mode's motion, so it may also stretch others.", "The lines' areas aren't calculated.", "The k-points can move a metal's low modes far: in our tests a denser mesh raised one by half in one metal, and made a large imaginary one real in another.", "The remaining notes are on the crystal's structure and ground state.", "r²SCAN puts the magnetic metals Cr, Fe and Co too low in energy beside many of their compounds, so one that has been made can seem unstable, most of all where that element is among its competing phases."], "caution": "Some of these results are doubtful; see the notes after them.", "structure": {"cell": {"a": 2.883, "b": 8.332, "c": 6.569}, "sites": [["V", "4c", 0, 0.0552, 0.25], ["Cr", "8f", 0, 0.3499, 0.0568], ["C", "4c", 0, 0.7604, 0.25]], "relaxed_in": "r²SCAN", "starting_structure": "a calculated one from the Alexandria database"}, "values": {"lines_allowed_by_symmetry": 12, "strongest_line_cm-1": null, "strongest_line_percent_of_area": null, "strongest_line_efficiency_1e-9_per_cm_per_sr": null, "total_efficiency_1e-9_per_cm_per_sr": null, "lines": [{"frequency_cm-1": 198, "symmetry": "B1g", "kinetic_energy_and_motion": "V 100%"}, {"frequency_cm-1": 216, "symmetry": "B3g", "kinetic_energy_and_motion": "V 99%"}, {"frequency_cm-1": 224, "symmetry": "Ag", "kinetic_energy_and_motion": "V 79%"}, {"frequency_cm-1": 265, "symmetry": "B1g", "kinetic_energy_and_motion": "Cr 89%"}, {"frequency_cm-1": 277, "symmetry": "B3g", "kinetic_energy_and_motion": "Cr 96%"}, {"frequency_cm-1": 323, "symmetry": "B3g", "kinetic_energy_and_motion": "Cr 94%"}, {"frequency_cm-1": 325, "symmetry": "B2g", "kinetic_energy_and_motion": "Cr 100%"}, {"frequency_cm-1": 331, "symmetry": "Ag", "kinetic_energy_and_motion": "Cr 57%, C 29%"}, {"frequency_cm-1": 374, "symmetry": "Ag", "kinetic_energy_and_motion": "Cr 92%"}, {"frequency_cm-1": 483, "symmetry": "Ag", "kinetic_energy_and_motion": "C 62%, Cr 38%; stretches Cr–C"}, {"frequency_cm-1": 569, "symmetry": "B3g", "kinetic_energy_and_motion": "C 90%; stretches Cr–C"}, {"frequency_cm-1": 597, "symmetry": "B1g", "kinetic_energy_and_motion": "C 89%; stretches Cr–C"}], "optical_modes_by_where_symmetry_allows_them": {"Raman": "4Ag + 3B1g + B2g + 4B3g", "infrared": "3B1u + 3B2u + 2B3u", "neither Raman nor infrared": "Au"}}, "ground_state": {"method": "r²SCAN", "program": "dft", "energy_above_hull_meV_per_atom": 199, "magnetic_order": "none"}, "notes_on_the_results": {"notes": ["In r²SCAN the crystal has no gap, so any laser would be in resonance.", "A separate calculation of its harmonic spectrum, by frozen waves, found no imaginary mode at its own wavevectors."]}, "run_times": {"this_property": ["r²SCAN DFPT Γ-point phonons with their ground state (8 atoms, 1,080 k-points): 12 min on 16 vCPUs (Intel Xeon)."]}}